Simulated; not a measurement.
{"defect": "a vacancy of O", "passivant": "2 H", "place": "1.4 Å into the amorphous SiO₂ from interface 2, the N face, (000-1), of GaN under SiO₂", "stack": "SiO₂ on the polar faces of GaN", "series": ["the passivants of one O vacancy (at O246, a vacancy of O) in a stack of SiO₂ on the polar faces of GaN, by the passivant"], "model": "The clean cell has 266 atoms and is 11.5 × 11.5 Å in the plane. It repeats 12 Å of GaN and 13 Å of amorphous SiO₂, with no vacuum. In the plane the GaN has r²SCAN's lattice constant (a = 3.184 Å). The film is one small, fully bonded network of about 2.3 g/cm³, which stands in for the glass. Interface 1 has 12 Ga–O bonds to the film. Interface 2 has seven N–Si and four N–Ga bonds to the film, with four Ga atoms in the film beside it. Both faces' bonding was chosen by counting electrons, to fill every bond and to offset the crystal's polarisation. The cell has one threefold Ga atom and three threefold O atoms. The cell is one of 48 networks that were annealed by switching bonds under a model of springs, with six H atoms on chosen sorts of site. The learned potential PET-MAD relaxed the lowest, and r²SCAN chose among eight for a low energy, a clean gap, a small field in the channel and a usual density. The cell was aged until 47 anneals and pushes with PET-MAD proposed nothing that r²SCAN put 0.01 eV lower. r²SCAN then relaxed its atoms and its period. A real interface has many local structures, and this is only one.", "method": "Plane-wave PAW DFT in our DFT code, with waves that fade out about a cutoff of 510 eV and end at 561, the one k-point (¼, ¼, ¼) and 0.01 eV of Gaussian smearing. The meta-GGA r²SCAN and the screened hybrid HSE06 each relaxed all the atoms, at a fixed lattice. The learned potential PET-MAD, which knows no charge, relaxed 48 starts of the bare defect and 100 with the passivant, and proposed their forms. Rough neutral single points, and then the relaxed states' orbitals, suggested which charges could be stable with the Fermi level between about -1.0 and 4.8 eV on HSE06's scale below. No charge past ±4 was tried, nor past ±2 in a cell that differs from the clean one only by an O atom or an added H. r²SCAN relaxed the likeliest forms, and any that were built by rule, with the charge +2, +1 or 0 when bare and +4, +3, +2, +1 or 0 with the passivant. In each charge that the bare defect or the passivated one held, it also relaxed any new form among the lowest two that another learned potential found from those forms and 32 or more distortions. For the bare and the passivated defect that search had two rounds, whose starts and forms are counted together, repeats included. The second had more and other distortions, and handed up to twice as many forms to r²SCAN. HSE06 relaxed the lowest of them, and further starts. Each charge's lowest state was then solved again with a free spin and a search for lower electronic states. A charge counts only if it stays at the defect, and its periodic images are removed by this study's own solution of Komsa and Pasquarello's model for layered dielectrics. The single points are only of the charges that HSE06 holds. So small a cell can't show a shallow level. A layer's band edges are calculated apart, in the same functional on a k-mesh, and lined up by the potential at its inner atoms. They are the bulk material's, and lack a thin layer's confinement, though a monolayer's are those of the lone sheet. A crystal's have r²SCAN's shift from spin–orbit coupling, which nothing else has, and a glass's lie in the tails of its bands. No energy has vibrations or temperature.", "known_errors": "Against 10 measured activation energies of H₂'s reaction with dangling bonds and of the H's loss, with zero-point terms, HSE06 was 0.35 eV off on average (16% of their size). That missed our marks, but beat predicting no change between like cases. The others' mean misses were: HISS 0.36 eV (17%), r²SCAN 0.39 eV (18%). At the Si and Ge of a channel, its barriers counted from H₂ in the gas were on average 0.33 eV too low (21%), and its energies to free an H atom 0.48 eV too high (18%). Some of the measured barriers count from H₂ dissolved in the oxide, which could move that first error by 0.1 eV (6%) either way. Those are all in Si, SiGe, SiC or SiO₂, and no other material's, passivant's or step's energy was checked. r²SCAN's anharmonic X–H stretches were on average 2.6% from 12 measured ones, some of them on free surfaces. That failed our check, as it did no better between like cases than predicting no change. Against 10 measured levels of dangling bonds at Si and SiC under SiO₂, HSE06 was 0.58 eV off on average (28% of the gap). That failed our check, as it did no better between like cases than predicting no change. On Si its +1/0 levels were on average 0.31 eV too low (28%), and its 0/−1 levels 0.13 eV too high (12%). On SiC those of a C adatom over a second-layer C, which may not be the measured centre, were 2.01 eV too high (62%). On the hollow site, which was tried afterwards, its +1/0 level was 0.43 eV too low (13%), and its 0/−1 level 0.92 eV too high (28%). Against 46 measured levels of main-group defects in bulk crystals, placed in the middle of such stacks' channels, HSE06 gave a value for 43, and was 0.13 eV off on average (7% of the gap). That missed our marks, but beat predicting no change between like cases. Against 24 measured levels of transition metals placed likewise, HSE06 was 0.18 eV off on average (13% of the gap). That passed our check. Against 9 measured levels in insulators, which are less surely assigned, HSE06 gave a value for 7, and was 0.54 eV off on average (8% of the insulator's calculated gap), mostly too low. That missed our marks, but beat predicting no change between like cases. Against 36 measured valence offsets at insulators, HSE06 was 0.73 eV off on average (36% of their size), mostly too low. That missed our marks, but beat predicting no change between like cases. HSE06's isotropic hyperfine couplings were a median of 22% from 9 measured ones. That missed our marks, but beat predicting no change between like cases. This stack's HSE06 barrier for holes from GaN into amorphous SiO₂, at its (0001) face, is 1.16 eV (53%) under the median of 4 laboratories' measurements, which span 1.4 eV. This stack's HSE06 barrier for holes from GaN into amorphous SiO₂, at its (000-1) face, is 1.60 eV (60%) under the median of 2 laboratories' measurements, which span 1.1 eV. This stack's HSE06 barrier for electrons from GaN into amorphous SiO₂, at its (0001) face, is 0.31 eV (11%) over one laboratory's measurement. This stack's HSE06 barrier for electrons from GaN into amorphous SiO₂, at its (000-1) face, is 1.10 eV (52%) over one laboratory's measurement. A 4×4 k-mesh moved r²SCAN's formation energies of seven defects by up to 0.03 eV (about 1%) in a stack on Si that is 12 Å wide, and a Si vacancy's by 0.18 eV (about 5%) in one of 11 Å. The search for forms had one round unless the method says two, and it can miss a lower one, above all in a glass. After one round, a harder search put some charge over 0.1 eV lower in r²SCAN in 18 of 70 random defects, by 0.55 eV on average (19% of those formation energies) and up to 1.3. After two, a third round did so in 8 of 50 others, by 0.47 eV on average (23% of those formation energies) and up to 1.0. A state with fewer than two unpaired electrons had our DFT code's light search for lower electronic states, and its standard one lowered none of 180 such states. In 139 defects, VASP's r²SCAN levels on the same structures differed by 0.02 eV on average (0.8% of the first layer's HSE06 gap). In 73 cases drawn at random, a wider search from another seed found a passivated form over 0.1 eV lower in r²SCAN for 21, by up to 3.44 eV (74% of its binding energy). In 69 cases, VASP's r²SCAN binding energy on the same structures differed by 0.03 eV on average (0.5%).", "notes": ["In HSE06's charge +4 the passivant has left the vacancy's neighbours, and bonds only to O162, O249 and O160. That charge's energies and levels are those of the open vacancy with the passivant beside it.", "In HSE06's charge +3 the passivant has left the vacancy's neighbours, and bonds only to O162 and O160. The vacancy has itself moved or spread, so that charge's energies and levels include a rearrangement, which the bare defect's may lack. ", "The lone interstitial: In HSE06's charge +1 it brings the new bond O158–H267.", "Where a charge has rebonded, that goes into its binding and reaction energies too.", "Bare: In HSE06 these atoms have left their sites in the clean stack, by up to 2.0 Å: in charge +2, O158. The energies and levels of such a charge include that rearrangement.", "Bare: In HSE06's charge +2 the stack has rebonded well beyond the defect, and an atom over 5 Å away has moved by over 1 Å. Its energy and levels include that rearrangement.", "Bare: The defect may have further levels in its own layer's wider gap, since a charge whose orbital lies in the bands of GaN can't be kept on it here.", "Bare: At a level outside the gap of GaN, one of the two charges would in time give its carrier to those bands. It stays at the defect here, since this thin cell's gap is wider or its own atoms hold it.", "With the passivant: In HSE06's charge +3 every held start rebonded, so that the defect left the site at which it was made, or spread into the glass. A level to a charge that stayed includes that rearrangement, which needn't be undone when the carrier returns.", "With the passivant: In r²SCAN charge +4 lies 0.96 eV lower, by its relaxation alone, once the defect has moved to a site nearby, which isn't counted here.", "With the passivant: In HSE06 these atoms have left their sites in the clean stack, by up to 2.0 Å: in charge +4, O158; in charge +2, O162. The energies and levels of such a charge include that rearrangement.", "With the passivant: The defect may have further levels in its own layer's wider gap, since a charge whose orbital lies in the bands of GaN can't be kept on it here.", "Bare: In a separate study of the same states, a cell of twice the area moved HSE06's level +2/+1 by +0.43 eV (13% of the gap). So the levels aren't converged to better than that."], "conventions": "Edges, levels and orbitals count from each functional's own valence edge of GaN, where that layer comes nearest to the bare defect, though a lone interstitial inside that layer counts from the edge at its own place. A built-in field makes that edge vary with depth, which moves any energy that changes the charge. A binding energy is what it takes to remove the passivant, and a reaction energy is negative where passivation gives energy off. An energy at an edge or at mid-gap has the Fermi level there in GaN, and each defect in its lowest held charge. Atoms keep their numbers in the clean stack, added ones follow those, and z runs across the layers. Each near atom is at its periodic image nearest the defect, so a bond may cross the cell's edge. An IAO charge is an atom's charge in our DFT code's intrinsic atomic orbitals.", "band_edges_eV": {"HSE06": {"GaN": {"valence": 0.0, "conduction": 3.21}, "amorphous SiO₂": {"valence": -1.05, "conduction": 6.42}}, "HISS": {"GaN": {"valence": 0.0, "conduction": 4.06}, "amorphous SiO₂": {"valence": -1.29, "conduction": 7.25}}, "TASK": {"GaN": {"valence": 0.0, "conduction": 3.11}, "amorphous SiO₂": {"valence": -0.88, "conduction": 7.61}}, "r²SCAN": {"GaN": {"valence": 0.0, "conduction": 2.36}, "amorphous SiO₂": {"valence": -0.76, "conduction": 5.61}}, "G₀W₀ from HSE06, in the bulk crystal, on HSE06's scale, with no like correction to the defect's levels": {"known_error": "G₀W₀'s edges aren't shown to be better than the hybrids'. It has no vertex terms or vibrations, its gap of Si is 1.41 eV, or 26% over the 1.12 measured at room temperature, and a start from r²SCAN made seven crystals' gaps 6 to 15% narrower.", "GaN": {"valence": -0.8, "conduction": 3.11}}}, "binding_energy_eV": {"against 2 free H atoms": {"with both in charge +1": {"HSE06": 5.31, "HISS": 5.44, "r²SCAN": 5.43}, "with both in charge 0": {"HSE06": 4.62, "HISS": 4.78, "r²SCAN": 4.86}, "at the valence edge": {"HSE06": 6.72, "HISS": 7.28, "r²SCAN": 5.63}, "at the conduction edge": {"HSE06": 4.62, "HISS": 4.78, "r²SCAN": 4.86}}, "against 2 separate atoms of interstitial H, as found at one place 3.9 Å into the amorphous SiO₂": {"at the conduction edge, where HSE06 gives that the charge +1": {"HSE06": 0.63, "r²SCAN": 0.32}}}, "effect on the gap of GaN": {"bare, it has a deep level in the gap; with the passivant, it has a deep level in the gap, but in charge +4 the passivant has left the vacancy": ["HSE06", "HISS", "TASK", "r²SCAN"]}, "lowest_held_charges_as_the_Fermi_level_rises_through_that_gap": {"bare": {"HSE06": ["+2", "0"], "HISS": ["+2", "0"], "TASK": ["+2", "0"], "r²SCAN": ["+2", "0"]}, "passivated": {"HSE06": ["+4", "+2", "0"], "HISS": ["+4", "+2", "0"], "TASK": ["+4", "+2", "0"], "r²SCAN": ["+4", "+2", "0"]}}, "charge_transition_levels_eV": {"bare": {"+2/0": {"HSE06": 2.5, "HISS": 2.82, "TASK": 2.19, "r²SCAN": 1.9}, "+1/0, which are never the lowest together in HSE06": {"HSE06": 1.28, "HISS": 1.56, "TASK": 0.87, "r²SCAN": 0.72}}, "passivated": {"+4/+3, which are never the lowest together in HSE06": {"HISS": 1.39, "TASK": 0.82, "r²SCAN": 0.52}, "+4/+2": {"HSE06": 1.11, "HISS": 1.37, "TASK": 0.74, "r²SCAN": 0.51}, "+3/+2, which are never the lowest together in HSE06": {"HSE06": 1.09, "HISS": 1.34, "TASK": 0.66, "r²SCAN": 0.51}, "+2/+1, which are never the lowest together in HSE06": {"HSE06": 2.91, "HISS": 3.19, "TASK": 2.44, "r²SCAN": 2.25}, "+2/0": {"HSE06": 2.44, "HISS": 2.7, "TASK": 1.87, "r²SCAN": 1.77}, "+1/0, which are never the lowest together in HSE06": {"HSE06": 1.97, "HISS": 2.21, "TASK": 1.3, "r²SCAN": 1.29}}}, "agreement_of_the_functionals": {"spread_of_the_binding_energy_at_mid-gap": "0.10 eV, or 2% of HSE06's binding energy", "all_give_the_reaction_with_the_elements_one_sign": false}, "bare_at_mid-gap_in_HSE06": [{"charge": "+2", "net_spin_moment_mu_B": 0, "atoms": [{"atom": "Si206", "bonds_angstrom": {"O160": 1.597, "O255": 1.644, "O251": 1.659, "N11": 1.776}, "bond_angles_degrees": [89.6, 103.5, 105.1, 105.5, 115.2, 137.6], "iao_charge": 1.73, "iao_charge_in_the_clean_stack": 1.72}, {"atom": "Si209", "bonds_angstrom": {"O162": 1.571, "O170": 1.59, "O213": 1.67, "N5": 1.802}, "bond_angles_degrees": [105.9, 107.6, 108.5, 109.5, 110.4, 114.9], "iao_charge": 1.7, "iao_charge_in_the_clean_stack": 1.71}, {"atom": "Si192", "bonds_angstrom": {"O253": 1.591, "O251": 1.64, "O172": 1.732, "N13": 1.79}, "bond_angles_degrees": [91.5, 103.6, 109.1, 111.5, 117.5, 119.3], "iao_charge": 1.71, "iao_charge_in_the_clean_stack": 1.73}, {"atom": "O255", "bonds_angstrom": {"Si208": 1.625, "Si206": 1.644}, "bond_angles_degrees": [127.8], "iao_charge": -0.9, "iao_charge_in_the_clean_stack": -0.91}, {"atom": "Si205", "bonds_angstrom": {"O216": 1.575, "O167": 1.591, "O158": 1.738, "N1": 1.745}, "bond_angles_degrees": [101.9, 106.0, 107.5, 111.8, 111.9, 116.5], "iao_charge": 1.72, "iao_charge_in_the_clean_stack": 1.73}, {"atom": "O213", "bonds_angstrom": {"Si186": 1.636, "Si209": 1.67}, "bond_angles_degrees": [127.8], "iao_charge": -0.91, "iao_charge_in_the_clean_stack": -0.91}], "distances_across_the_defect_angstrom": {"Si206–Si209": 4.12}, "new_bonds_angstrom": {"O158–Si205": 1.74, "O172–Si192": 1.73, "Si206–O255": 1.64, "Si209–O213": 1.67}, "broken_bonds_angstrom": {"Si192–O255": 2.55, "Si205–O213": 3.25}, "largest_move_of_a_host_atom_angstrom": {"within 5 Å": 2.31, "beyond": 2.03}, "included_correction_for_periodic_images_eV": 0.63}], "passivated_in_HSE06": [{"charge": "+4", "net_spin_moment_mu_B": 0, "atoms": [{"atom": "H267", "bonds_angstrom": {"O162": 0.97}, "iao_charge": 0.45}, {"atom": "H268", "bonds_angstrom": {"O249": 1.06, "O160": 1.322}, "bond_angles_degrees": [159.6], "iao_charge": 0.4}, {"atom": "Si206", "bonds_angstrom": {"O255": 1.626, "O160": 1.634, "O251": 1.649, "N11": 1.756}, "bond_angles_degrees": [91.3, 103.0, 105.5, 106.5, 116.8, 133.7], "iao_charge": 1.73, "iao_charge_in_the_clean_stack": 1.72}, {"atom": "Si209", "bonds_angstrom": {"O170": 1.58, "O213": 1.643, "O162": 1.671, "N5": 1.748}, "bond_angles_degrees": [101.9, 108.3, 109.8, 110.8, 111.2, 114.4], "iao_charge": 1.7, "iao_charge_in_the_clean_stack": 1.71}, {"atom": "Si192", "bonds_angstrom": {"O253": 1.601, "O251": 1.646, "O172": 1.73, "N13": 1.78}, "bond_angles_degrees": [91.0, 103.3, 110.4, 111.7, 116.0, 120.5], "iao_charge": 1.7, "iao_charge_in_the_clean_stack": 1.73}, {"atom": "O255", "bonds_angstrom": {"Si206": 1.626, "Si208": 1.628}, "bond_angles_degrees": [128.9], "iao_charge": -0.89, "iao_charge_in_the_clean_stack": -0.91}, {"atom": "Si205", "bonds_angstrom": {"O167": 1.587, "O216": 1.589, "N1": 1.734, "O158": 1.755}, "bond_angles_degrees": [102.9, 104.9, 107.8, 110.1, 112.7, 117.2], "iao_charge": 1.72, "iao_charge_in_the_clean_stack": 1.73}, {"atom": "O213", "bonds_angstrom": {"Si209": 1.643, "Si186": 1.646}, "bond_angles_degrees": [126.8], "iao_charge": -0.91, "iao_charge_in_the_clean_stack": -0.91}], "distances_across_the_defect_angstrom": {"Si206–Si209": 4.17}, "new_bonds_angstrom": {"O158–Si205": 1.76, "O160–H268": 1.32, "O162–H267": 0.97, "O172–Si192": 1.73, "Si206–O255": 1.63, "Si209–O213": 1.64, "O249–H268": 1.06}, "broken_bonds_angstrom": {"Si192–O255": 2.56, "Si205–O213": 3.2}, "largest_move_of_a_host_atom_angstrom": {"within 5 Å": 2.26, "beyond": 0.42}, "included_correction_for_periodic_images_eV": 2.41}, {"charge": "+3", "net_spin_moment_mu_B": 1, "atoms": [{"atom": "H267", "bonds_angstrom": {"O162": 0.968}, "iao_charge": 0.45}, {"atom": "H268", "bonds_angstrom": {"O160": 1.01}, "iao_charge": 0.4}, {"atom": "Si206", "bonds_angstrom": {"O160": 1.594, "O255": 1.634, "O251": 1.644, "N11": 1.752}, "bond_angles_degrees": [91.3, 101.5, 110.5, 112.1, 112.4, 125.7], "iao_charge": 1.72, "iao_charge_in_the_clean_stack": 1.72}, {"atom": "Si209", "bonds_angstrom": {"O170": 1.579, "O213": 1.614, "O162": 1.667, "N5": 1.744}, "bond_angles_degrees": [102.7, 108.9, 109.7, 110.2, 111.4, 113.6], "iao_charge": 1.71, "iao_charge_in_the_clean_stack": 1.71}, {"atom": "Ga157", "bonds_angstrom": {"O159": 1.828, "N12": 2.021, "O160": 2.276}, "bond_angles_degrees": [96.8, 98.4, 103.9], "iao_charge": 0.76, "iao_charge_in_the_clean_stack": 1.11}, {"atom": "O158", "bonds_angstrom": {"Si205": 1.646, "Si186": 1.663}, "bond_angles_degrees": [136.1], "iao_charge": -0.88, "iao_charge_in_the_clean_stack": -0.87}, {"atom": "Si192", "bonds_angstrom": {"O253": 1.606, "O251": 1.643, "O172": 1.702, "N13": 1.772}, "bond_angles_degrees": [87.7, 104.2, 111.5, 111.5, 118.3, 118.6], "iao_charge": 1.7, "iao_charge_in_the_clean_stack": 1.73}, {"atom": "O255", "bonds_angstrom": {"Si206": 1.634, "Si208": 1.636}, "bond_angles_degrees": [132.2], "iao_charge": -0.9, "iao_charge_in_the_clean_stack": -0.91}], "distances_across_the_defect_angstrom": {"Si206–Si209": 3.94}, "new_bonds_angstrom": {"O158–Si205": 1.65, "O160–H268": 1.01, "O162–H267": 0.97, "Ga169–O251": 2.16, "O172–Si192": 1.7, "Si206–O255": 1.63, "Si209–O213": 1.61}, "broken_bonds_angstrom": {"Ga157–O158": 2.51, "Si192–O255": 2.52, "Si205–O213": 3.37}, "largest_move_of_a_host_atom_angstrom": {"within 5 Å": 2.56, "beyond": 0.29}, "hirshfeld_spins": {"Ga157": 0.57}, "hyperfine_couplings_MHz": [{"atom": "Ga157", "isotope": "Ga-69", "isotropic": 5835.9, "principal_values": [5751.1, 5760.5, 5996.2]}, {"atom": "O158", "isotope": "O-17", "isotropic": -80.8, "principal_values": [-99.5, -71.4, -71.4]}, {"atom": "O159", "isotope": "O-17", "isotropic": -73.8, "principal_values": [-93.5, -64.2, -63.8]}, {"atom": "O160", "isotope": "O-17", "isotropic": -69.8, "principal_values": [-82.2, -63.8, -63.4]}], "localised_orbitals": [{"eV": 0.11, "spin": "up", "filling": 1.0, "share_on_the_near_atoms": 0.64, "largest_shares": {"Ga157": 0.52, "N12": 0.1, "O158": 0.09}}], "included_correction_for_periodic_images_eV": 1.4}, {"charge": "+2", "net_spin_moment_mu_B": 0, "atoms": [{"atom": "H267", "bonds_angstrom": {"O249": 1.01}, "iao_charge": 0.41}, {"atom": "H268", "bonds_angstrom": {"Si209": 1.475}, "iao_charge": -0.16}, {"atom": "Si206", "bonds_angstrom": {"O160": 1.601, "O255": 1.643, "O251": 1.658, "N11": 1.755}, "bond_angles_degrees": [89.8, 105.9, 107.8, 108.2, 112.3, 131.0], "iao_charge": 1.72, "iao_charge_in_the_clean_stack": 1.72}, {"atom": "Si209", "bonds_angstrom": {"H268": 1.475, "O170": 1.582, "O162": 1.638, "N5": 1.765}, "bond_angles_degrees": [105.4, 107.2, 109.3, 109.7, 111.6, 113.5], "iao_charge": 1.45, "iao_charge_in_the_clean_stack": 1.71}, {"atom": "Ga169", "bonds_angstrom": {"O170": 1.831, "O171": 1.839, "N8": 1.945, "O251": 2.234}, "bond_angles_degrees": [72.0, 90.6, 101.0, 110.8, 115.4, 153.5], "iao_charge": 1.18, "iao_charge_in_the_clean_stack": 1.16}, {"atom": "O172", "bonds_angstrom": {"Si196": 1.675, "Si192": 1.687}, "bond_angles_degrees": [119.4], "iao_charge": -0.86, "iao_charge_in_the_clean_stack": -0.87}, {"atom": "Si192", "bonds_angstrom": {"O253": 1.608, "O251": 1.659, "O172": 1.687, "N13": 1.794}, "bond_angles_degrees": [90.4, 103.5, 109.7, 111.1, 118.1, 119.5], "iao_charge": 1.7, "iao_charge_in_the_clean_stack": 1.73}, {"atom": "O255", "bonds_angstrom": {"Si208": 1.638, "Si206": 1.643}, "bond_angles_degrees": [130.0], "iao_charge": -0.89, "iao_charge_in_the_clean_stack": -0.91}], "distances_across_the_defect_angstrom": {"Si206–Si209": 3.85}, "new_bonds_angstrom": {"O162–Si179": 1.9, "Ga169–O251": 2.23, "O172–Si192": 1.69, "Si206–O255": 1.64, "Si209–H268": 1.47, "O249–H267": 1.01}, "broken_bonds_angstrom": {"Ga169–O172": 2.37, "Si192–O255": 2.42}, "largest_move_of_a_host_atom_angstrom": {"within 5 Å": 1.6, "beyond": 0.28}, "included_correction_for_periodic_images_eV": 0.63, "near_atoms_angstrom": {"Si209": [-0.45, -0.46, 0.19], "O170": [0.98, -0.39, -0.49], "O162": [-1.38, 0.82, -0.24], "N5": [-0.27, -0.41, 1.94], "H268": [-1.23, -1.66, -0.19], "Ga169": [2.41, -1.42, -0.01], "Si179": [-1.62, 2.7, -0.12], "H267": [0.22, 2.79, -1.51], "Si206": [2.45, 2.06, 0.12], "O251": [3.15, 0.65, -0.39], "N11": [2.04, 1.89, 1.82], "O160": [1.34, 3.0, -0.55], "N6": [-1.16, 2.63, 1.72], "O249": [-0.76, 2.76, -1.76], "Ga18": [-0.69, -2.17, 2.7], "N8": [2.8, -1.23, 1.88], "O171": [1.85, -3.09, -0.54], "H176": [0.65, -3.45, 1.18], "H175": [-2.41, -2.71, 1.05], "N4": [0.66, -3.44, 2.19], "N2": [-2.44, -2.69, 2.07], "O244": [-0.08, -3.57, -2.4], "Si186": [0.77, -4.14, -1.19], "O213": [-0.34, -4.51, -0.02], "Si192": [4.76, 0.59, -0.03], "O255": [3.88, 2.84, -0.1], "O172": [4.76, -1.09, -0.22], "N13": [5.05, 1.0, 1.7], "Si196": [-5.35, -1.96, 0.15], "O253": [-5.64, 1.09, -1.11], "Si208": [4.32, 4.37, 0.31]}}, {"charge": "+1", "net_spin_moment_mu_B": 1, "atoms": [{"atom": "H267", "bonds_angstrom": {"Si209": 1.482}, "iao_charge": -0.21}, {"atom": "H268", "bonds_angstrom": {"N4": 1.016}, "iao_charge": 0.32}, {"atom": "Si206", "bonds_angstrom": {"O160": 1.56, "O251": 1.643, "O255": 1.691, "N11": 1.752}, "bond_angles_degrees": [88.3, 106.1, 108.7, 109.5, 110.1, 130.9], "iao_charge": 1.68, "iao_charge_in_the_clean_stack": 1.72}, {"atom": "Si209", "bonds_angstrom": {"H267": 1.482, "O162": 1.572, "O170": 1.584, "N5": 1.789}, "bond_angles_degrees": [103.3, 108.3, 110.3, 110.6, 110.8, 113.1], "iao_charge": 1.48, "iao_charge_in_the_clean_stack": 1.71}, {"atom": "Ga169", "bonds_angstrom": {"O170": 1.835, "N8": 2.068, "O251": 2.252, "O172": 2.256}, "bond_angles_degrees": [63.5, 84.3, 85.4, 97.4, 100.8, 160.0], "iao_charge": 0.76, "iao_charge_in_the_clean_stack": 1.16}, {"atom": "N4", "bonds_angstrom": {"H268": 1.016, "Ga20": 1.914, "Ga18": 1.922, "Ga17": 1.927}, "bond_angles_degrees": [103.1, 106.1, 106.6, 112.4, 113.1, 114.5], "iao_charge": -0.82, "iao_charge_in_the_clean_stack": -0.83}, {"atom": "H176", "bonds_angstrom": {"O171": 0.965}, "iao_charge": 0.42, "iao_charge_in_the_clean_stack": 0.32}, {"atom": "O171", "bonds_angstrom": {"H176": 0.965, "Si186": 1.651}, "bond_angles_degrees": [112.5], "iao_charge": -0.8, "iao_charge_in_the_clean_stack": -0.89}], "distances_across_the_defect_angstrom": {"Si206–Si209": 3.48}, "new_bonds_angstrom": {"N4–H268": 1.02, "Ga169–O251": 2.25, "O171–H176": 0.97, "O172–Si192": 1.66, "Si206–O255": 1.69, "Si209–H267": 1.48}, "broken_bonds_angstrom": {"N4–H176": 4.05, "Ga169–O171": 2.49, "Si192–O255": 2.2}, "largest_move_of_a_host_atom_angstrom": {"within 5 Å": 3.28, "beyond": 0.35}, "hirshfeld_spins": {"Ga169": 0.55}, "hyperfine_couplings_MHz": [{"atom": "Ga169", "isotope": "Ga-69", "isotropic": 6285.4, "principal_values": [6215.1, 6227.2, 6414.0]}, {"atom": "O172", "isotope": "O-17", "isotropic": -102.0, "principal_values": [-121.9, -92.2, -92.0]}, {"atom": "O171", "isotope": "O-17", "isotropic": -100.6, "principal_values": [-113.9, -94.1, -93.8]}, {"atom": "O170", "isotope": "O-17", "isotropic": -79.3, "principal_values": [-99.0, -70.0, -68.8]}], "localised_orbitals": [{"eV": 1.92, "spin": "up", "filling": 1.0, "share_on_the_near_atoms": 0.68, "largest_shares": {"Ga169": 0.5, "O172": 0.09, "N8": 0.08}}], "included_correction_for_periodic_images_eV": 0.16}, {"charge": "0", "net_spin_moment_mu_B": 0, "atoms": [{"atom": "H267", "bonds_angstrom": {"Si206": 1.448}, "iao_charge": -0.17}, {"atom": "H268", "bonds_angstrom": {"Si209": 1.479}, "iao_charge": -0.2}, {"atom": "Si206", "bonds_angstrom": {"H267": 1.448, "O160": 1.567, "O251": 1.651, "N11": 1.785}, "bond_angles_degrees": [102.9, 104.0, 105.5, 112.7, 114.5, 116.9], "iao_charge": 1.47, "iao_charge_in_the_clean_stack": 1.72}, {"atom": "Si209", "bonds_angstrom": {"H268": 1.479, "O162": 1.585, "O170": 1.593, "N5": 1.831}, "bond_angles_degrees": [101.8, 107.9, 108.1, 108.2, 112.2, 117.4], "iao_charge": 1.47, "iao_charge_in_the_clean_stack": 1.71}], "distances_across_the_defect_angstrom": {"Si206–Si209": 3.45}, "new_bonds_angstrom": {"Si206–H267": 1.45, "Si209–H268": 1.48}, "largest_move_of_a_host_atom_angstrom": {"within 5 Å": 0.65, "beyond": 0.07}, "localised_orbitals": [{"eV": -0.16, "spin": "both", "filling": 1.0, "share_on_the_near_atoms": 0.79, "largest_shares": {"O170": 0.28, "H267": 0.12, "O160": 0.11, "H268": 0.08}}], "included_correction_for_periodic_images_eV": 0.0}], "hydrogen's_vibrations_in_r²SCAN": {"charge": "+2", "stretches_with_only_that_bond's_atoms_moving_per_cm": [{"bond": "O249–H267", "length_angstrom": 1.017, "with_H": {"harmonic": 2743, "anharmonic_fundamental": 2267}, "with_D": {"harmonic": 1997, "anharmonic_fundamental": 1751}}, {"bond": "Si209–H268", "length_angstrom": 1.475, "with_H": {"harmonic": 2264, "anharmonic_fundamental": 2199}, "with_D": {"harmonic": 1629, "anharmonic_fundamental": 1595}}], "harmonic_modes_of_its_H_with_all_other_atoms_held_per_cm": [823, 856, 871, 1236, 2230, 2678], "their_zero_point_energy_eV": {"H": 0.539, "D": 0.381}}, "higher_forms_with_the_passivant": {"charge +4": {"r²SCAN": [{"eV_higher": 0.07, "net_spin_moment_mu_B": 0, "new_bonds_angstrom": {"O158–Si205": 1.75, "O160–H267": 1.05, "O164–H268": 0.99, "O172–Si192": 1.72, "Si206–O255": 1.62, "Si209–O213": 1.67, "O249–H267": 1.35}, "broken_bonds_angstrom": {"Si192–O255": 2.62, "Si205–O213": 3.28}}, {"eV_higher": 0.68, "net_spin_moment_mu_B": 0, "new_bonds_angstrom": {"O158–Si205": 1.77, "O162–H268": 0.98, "Ga169–O251": 2.27, "O170–H267": 0.97, "O172–Si192": 1.76, "Si206–O255": 1.65, "Si209–O213": 1.62}, "broken_bonds_angstrom": {"Si192–O255": 2.41, "Si205–O213": 3.2}}]}, "charge +2": {"HSE06": [{"eV_higher": 0.14, "net_spin_moment_mu_B": 0, "new_bonds_angstrom": {"N4–H268": 1.01, "Ga169–O251": 2.07, "O171–H176": 0.97, "O172–Si192": 1.78, "Si206–O255": 1.68, "Si209–H267": 1.48}, "broken_bonds_angstrom": {"N4–H176": 3.91, "Ga169–O171": 2.38}}], "r²SCAN": [{"eV_higher": 0.12, "net_spin_moment_mu_B": 0, "new_bonds_angstrom": {"N4–H268": 1.01, "Ga169–O251": 2.1, "O171–H176": 0.98, "O172–Si192": 1.78, "Si206–O255": 1.68, "Si209–H267": 1.48}, "broken_bonds_angstrom": {"N4–H176": 3.9, "Ga169–O171": 2.32, "Si192–O255": 2.21}}, {"eV_higher": 0.19, "net_spin_moment_mu_B": 0, "new_bonds_angstrom": {"O162–H268": 0.97, "O172–Si192": 1.74, "Si206–O255": 1.66, "Si209–H267": 1.46}, "broken_bonds_angstrom": {"Si192–O255": 2.3}}, {"eV_higher": 0.27, "net_spin_moment_mu_B": 0, "new_bonds_angstrom": {"O162–H267": 0.99, "Ga169–O251": 2.23, "O172–Si192": 1.72, "Si206–O255": 1.67, "Si209–H268": 1.46}, "broken_bonds_angstrom": {"Si192–O255": 2.33}}, {"eV_higher": 0.32, "net_spin_moment_mu_B": 0, "new_bonds_angstrom": {"O170–H268": 0.98, "O172–Si192": 1.77, "Si206–O255": 1.67, "Si209–H267": 1.47}, "broken_bonds_angstrom": {"Si192–O255": 2.22}}, {"eV_higher": 0.37, "net_spin_moment_mu_B": 0, "new_bonds_angstrom": {"O158–Si205": 1.63, "O160–H268": 0.99, "O162–H267": 0.97, "Ga169–O251": 2.15, "O172–Si192": 1.71, "Si206–O255": 1.64, "Si209–O213": 1.61}, "broken_bonds_angstrom": {"N12–Ga157": 3.74, "Ga157–O158": 3.12, "Ga157–O160": 2.89, "Si192–O255": 2.54, "Si205–O213": 3.33}}, {"eV_higher": 0.44, "net_spin_moment_mu_B": 0, "new_bonds_angstrom": {"Ga169–O251": 2.21, "O170–H267": 0.97, "O172–Si192": 1.76, "Si206–O255": 1.67, "Si209–H268": 1.46}, "broken_bonds_angstrom": {"Si192–O255": 2.24}}, {"eV_higher": 0.49, "net_spin_moment_mu_B": 0, "new_bonds_angstrom": {"O160–H268": 1.04, "O162–H267": 0.97, "Si206–Si209": 2.38}}, {"eV_higher": 0.57, "net_spin_moment_mu_B": 0, "new_bonds_angstrom": {"O164–H268": 0.98, "O170–H267": 0.98, "Si206–Si209": 2.38}}, {"eV_higher": 0.68, "net_spin_moment_mu_B": 0, "new_bonds_angstrom": {"O160–H268": 1.01, "O164–H267": 0.97, "Si206–Si209": 2.37}}]}, "charge +1": {"r²SCAN": [{"eV_higher": 0.62, "net_spin_moment_mu_B": 1, "new_bonds_angstrom": {"N4–H268": 1.02, "Ga169–O251": 2.04, "O171–H176": 0.97, "Si209–H267": 1.5}, "broken_bonds_angstrom": {"N4–H176": 3.88, "Ga169–O171": 2.57}}, {"eV_higher": 0.67, "net_spin_moment_mu_B": 1, "new_bonds_angstrom": {"N4–H268": 1.02, "Ga169–O251": 2.06, "O171–H176": 0.97, "Si206–H267": 1.45}, "broken_bonds_angstrom": {"N4–H176": 3.92, "Ga169–O171": 2.52}}, {"eV_higher": 1.43, "net_spin_moment_mu_B": 1, "new_bonds_angstrom": {"Si206–H267": 1.47, "Si209–H268": 1.48}}]}, "charge 0": {"r²SCAN": [{"eV_higher": 0.39, "net_spin_moment_mu_B": 0, "new_bonds_angstrom": {"N4–H268": 1.02, "O171–H176": 0.97, "O172–Si192": 1.62, "Si206–O255": 1.66, "Si209–H267": 1.48}, "broken_bonds_angstrom": {"N4–H176": 4.05, "N8–Ga169": 4.09, "Ga136–O153": 2.87, "Ga169–O171": 2.35, "Ga169–O172": 3.15, "Si192–O255": 2.52}}, {"eV_higher": 0.53, "net_spin_moment_mu_B": 0, "new_bonds_angstrom": {"Ga169–O251": 2.28, "O172–Si192": 1.73, "Si179–H267": 1.44, "Si206–O255": 1.67, "Si209–H268": 1.47}, "broken_bonds_angstrom": {"N6–Si179": 2.94, "Si192–O255": 2.38}}, {"eV_higher": 0.6, "net_spin_moment_mu_B": 0, "new_bonds_angstrom": {"O170–H267": 0.97, "O172–Si192": 1.62, "Si206–O255": 1.65, "Si209–H268": 1.47}, "broken_bonds_angstrom": {"N8–Ga169": 4.1, "Ga136–O153": 2.9, "Ga169–O170": 2.49, "Ga169–O172": 2.99, "Si192–O255": 2.52}}, {"eV_higher": 1.45, "net_spin_moment_mu_B": 0, "new_bonds_angstrom": {"N5–H268": 1.03, "Si206–H267": 1.45}, "broken_bonds_angstrom": {"N5–Si209": 3.71}}, {"eV_higher": 2.25, "net_spin_moment_mu_B": 0, "new_bonds_angstrom": {"N4–H268": 1.02, "Ga169–O251": 2.06, "O171–H176": 0.97, "Si206–H267": 1.44}, "broken_bonds_angstrom": {"N4–H176": 3.87, "Ga169–O171": 2.52}}]}}, "run_times": ["r²SCAN relaxation in our DFT code, 43 runs (265 to 267 atoms): 59 to 812 s each on 16 vCPUs (AMD EPYC, Intel Xeon, Intel Xeon 6975P-C).", "search of the defect's forms with the learned potential PET-MAD, 6 runs (265 to 267 atoms): 385 to 979 s each on 16 vCPUs (AMD EPYC, Intel Xeon).", "r²SCAN single point with a search for lower states in our DFT code, 8 runs (265 to 267 atoms): 171 to 485 s each on 16 vCPUs (AMD EPYC, Intel Xeon).", "r²SCAN rough single points on the proposed forms in our DFT code, 14 runs (265 to 267 atoms): 41 to 197 s each on 16 vCPUs (AMD EPYC, AMD EPYC 9755, Intel Xeon, Intel Xeon 6975P-C).", "relaxations with a learned potential, and not DFT, 19 runs (265 to 267 atoms): 7 to 18 s each on one shared H100.", "HSE06 relaxation in our DFT code, 5 runs (265 to 267 atoms): 367 to 536 s each on 16 vCPUs (AMD EPYC, Intel Xeon).", "HSE06 single point with a search for lower states in our DFT code, 7 runs (265 to 267 atoms): 36 to 69 s each on one H200.", "HSE06 relaxation in our DFT code, 3 runs (265 to 267 atoms): 599 to 793 s each on 32 vCPUs (Intel Xeon).", "HISS single point with a search for lower states in our DFT code, 4 runs (265 to 266 atoms): 51 to 93 s each on one H200.", "TASK single point with a search for lower states in our DFT code, 4 runs (265 to 266 atoms): 142 to 321 s each on 16 vCPUs (AMD EPYC, Intel Xeon).", "r²SCAN relaxation in our DFT code, 40 runs (266 to 267 atoms): 12 to 42 s each on one H100.", "r²SCAN single point with a search for lower states in our DFT code, 7 runs (267 atoms): 13 to 29 s each on one H100.", "HSE06 relaxation in our DFT code, 6 runs (267 atoms): 18 to 34 s each on one H100.", "HSE06 single point with a search for lower states in our DFT code, 5 runs (267 atoms): 41 to 48 s each on one H100.", "HISS single point with a search for lower states in our DFT code, 5 runs (267 atoms): 54 to 67 s each on one H100.", "TASK single point with a search for lower states in our DFT code, 5 runs (267 atoms): 13 to 21 s each on one H100.", "r²SCAN displacements of hydrogen in our DFT code (267 atoms): 1,693 s on 16 vCPUs (AMD EPYC 9755)."]}